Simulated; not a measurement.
{"formula": "GaV4S8", "space_group": "F-43m", "property": "the elastic constants, and the bulk, shear and Young's moduli", "method": {"name": "small strains, starting from the crystal as relaxed in MS2", "program": "VASP 6.6.1", "run_in": "MS2", "as_run": ["VASP strained the relaxed crystal, in MS2."], "in_general": "The cell is strained slightly along each independent direction, its atoms are relaxed, and the elastic constants are read from the stresses, in the ground state's own method and magnetic order. The moduli are Hill's means for a dense polycrystal at 0 K. They say how a perfect crystal gives at first, and nothing of when it yields or breaks. Our DFT code, VASP or ABINIT gives the forces and stresses, and our own scripts fit the constants to them. Outside our DFT code they also relax the atoms, and they correct VASP's stress for its cutoff.", "caveats": ["The ground state's runs didn't search the filling of the open d or f shell, so a state of lower energy, perhaps with a gap, may have been missed."]}, "notes": ["VASP strained the relaxed crystal, in MS2."], "values": {"bulk_modulus_in_GPa": null, "shear_modulus_in_GPa": null, "Young's_modulus_in_GPa": null}, "structure": {"cell": {"a": 9.833}, "sites": [["Ga", "4a", 0, 0, 0], ["V", "16e", 0.3887, 0.3887, 0.3887], ["S", "16e", 0.1347, 0.1347, 0.1347], ["S", "16e", 0.625, 0.625, 0.625]], "relaxed_in": "MS2", "starting_structure": "a measured one from the Crystallography Open Database"}, "notes_on_the_results": {"notes": ["Stiffness: no result. A strained cell's calculation didn't finish."]}, "run_times": {"this_calculation": ["The learned potential PET-OMat, finite-difference Hessian to precondition DFT's relaxation, 2 runs (26 atoms): 14 s each on 4 vCPUs (AMD EPYC).", "VASP, MS2 relaxation in a fixed cell for the elastic constants (26 atoms, 384 k-points, spin-polarised, 7 steps): 6.3 h on 32 vCPUs (Intel Xeon).", "VASP, MS2 relaxation in a fixed cell for the elastic constants, unfinished (26 atoms, 384 k-points, spin-polarised): 10 h on 32 vCPUs (AMD EPYC).", "Together these used 521 vCPU-hours."]}}